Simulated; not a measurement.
{"formula": "KSbSeS", "space_group": "P-1", "property": "band gap", "method": {"name": "HSE06, without phonons or spin–orbit coupling, but for the values that name the coupling", "program": "dft", "known_error": "In our tests on 150 semiconductors to which it gave 1 to 4 eV, HSE06 missed the measured gap by 0.3 eV on average, and was up to about 1 eV too narrow in ionic ones."}, "notes": ["HSE06's band edges were sought on its k-mesh, at points where the ground state's bands lie at or near their edges, and where its own levels pointed to a narrower gap. So a place that symmetry doesn't fix is usually taken from those bands, and is only rough.", "The change that spin–orbit coupling makes to the gap is from HSE06 made self-consistent with it.", "Coordinates of k are in the reciprocal axes of the conventional cell."], "values": {"band_gap_eV": 1.92, "gap_type": "indirect", "valence_top_at": "zone-boundary point k = (0.5, −0.5, 0)", "conduction_bottom_at": "near k = (0.48, 0.47, −0.66)", "least_direct_gap_eV": 2.07, "least_direct_gap_at": "near k = (0.48, −0.52, 0.16)", "band_gap_with_spin_orbit_eV": 1.89, "least_direct_gap_with_spin_orbit_eV": 1.97}, "structure": {"cell": {"a": 6.284, "b": 6.502, "c": 7.036, "alpha": 113.87, "beta": 109.34, "gamma": 91.69}, "sites": [["K", "2i", 0.1473, 0.3618, 0.257], ["Sb", "2i", 0.4114, 0.0974, 0.7657], ["Se", "2i", 0.1994, 0.8737, 0.2813], ["S", "2i", 0.3668, 0.7281, 0.7743]], "relaxed_in": "r²SCAN+rVV10", "starting_structure": "a calculated one, made by putting other elements into a structure from the Materials Project or the Crystallography Open Database and relaxing it with the learned potential PET-OMat"}, "ground_state": {"method": "r²SCAN+rVV10", "program": "dft", "energy_above_hull_meV_per_atom": 3, "band_gap_eV": 1.5, "band_gap_with_spin_orbit_eV": 1.47, "magnetic_order": "none"}, "run_times": {"this_property": ["HSE06 single point with band energies, 2 runs (8 atoms): 25 s (3×3×3 k-mesh, bands at 3 k-points) and 29 s (64 k-points, bands at 5 k-points) on 16 vCPUs.", "HSE06+SOC single point with band energies (8 atoms, 3×3×3 k-mesh, bands at 3 k-points): 1.8 min on 16 vCPUs (AMD EPYC).", "Together these used 43 vCPU-minutes."]}}